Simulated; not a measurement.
{"step": "SiH2F2* → SiH2F* + F*", "face": "Rh(211)", "about": "Part of a network of reactions for the thermal atomic layer deposition of Rh on itself. The slab was cut from the crystal at rev-vdW-DF2's lattice (a = 3.811 Å), and is 8.4 Å thick, with its lowest 50% of atoms held. It has (111) terraces three atoms wide, between (100) steps. In rev-vdW-DF2's tests of this slab with Cl, CO and an adatom, a finer k-mesh than the energies' moved an energy of adsorption by up to 0.02 eV (1.3%), a wider cell (where the site was the same) by 0.006 eV (0.4%), and more held layers by 0.03 eV (1.7%), where the percentages are of those energies' mean size. The clean slab has no moment in rev-vdW-DF2, but r²SCAN+rVV10 has a magnetic state that is 2 meV an atom lower, which isn't used.", "method": "Plane-wave PAW DFT in our DFT code. rev-vdW-DF2 made the structures and vibrations, from starts that learned potentials proposed, and r²SCAN+rVV10, optB88-vdW and RPBE are single points on those structures. optB88-vdW is close kin to rev-vdW-DF2, so their agreement shows little, and RPBE has no dispersion, so it binds large fragments too weakly. A star marks what is adsorbed. Each fragment is alone in its cell on a clean face, where a film that grows is crowded and rough. Energies are electronic, with no zero-point energy unless they say so. The slab is Rh72, with its lowest 36 atoms held, in a cell of 1.07 nm² by 25 Å, with a dipole correction. Its k-mesh is 2×2 shifted for structures and 3×3 for energies, which are extrapolated from a Gaussian smearing of 0.2 eV. Each energy had a search for lower electronic states. rev-vdW-DF2's also tested for a magnet, and the other methods have spin only where it found one. Wavenumbers are with the slab held still, so by the reduced mass the stretch of a bond to one of its atoms is too low, by up to about half where that atom is much the lighter. Reactants and products are each at their lowest found, and apart, from runs that aren't among those timed here. For a metal complex that any cycle doses, a whole silane, H2, O2, O3 and N2O, that is only among the forms in which it lands from the gas. Free molecules and solids were relaxed in rev-vdW-DF2 too, in cells and meshes of their own, and each method has one cutoff for them and the slab. Atoms count as bonded within 1.22 times the sum of their covalent radii plus 0.1 Å, and hollows of different stacking aren't told apart.", "search": "The learned potential PET-MAD began 36 scans and 80 guesses with the bonds half made, and refined the lowest, which it also tried at 24 other places. Another learned potential climbed from 32 copies of the lowest tops. DFT tried 4 of the lowest paths, and a lower one may exist. Moves between sites and conformers are taken to be faster than the step. One calculator jumped between all these structures, which is the likely cause of any warning on its trajectory's energy.", "known_errors": ["Against 15 barriers of small molecules on Ru, Rh, Ir and NiAl, derived from measurements (three are those of functionals that match molecular beams, one of them RPBE), the mean absolute error was 0.41 eV (46% of the mean size) in rev-vdW-DF2, 0.50 (55%) in r²SCAN+rVV10, 0.35 (39%) in optB88-vdW and 0.16 (18%) in RPBE. On average rev-vdW-DF2 put the 7 from the gas 0.56 eV (77%) too low, the 5 splittings on the surface 0.29 eV (31%) too low and the 3 recombinations 0.28 eV (22%) too high. In rev-vdW-DF2, 29 differences between them of over 0.2 eV (0.87 on average) were 58% off, and 86% had the right sign. So rev-vdW-DF2 missed our pass mark (0.2 eV and 25%, with differences under 50% off and 85% right in sign). RPBE met it. Trends between faces are barely tested. No measured case had a halogen, a precursor or a large ligand, or was on Mo or a silicide.", "A random 162 steps were searched again on PET-MAD alone, about three times as hard and from another seed. In rev-vdW-DF2 its top was over 0.1 eV lower (about 14% of a typical barrier) in 24, and that much higher in 11. Only 10 of the lower ones were converged saddles that lead to the products, and those were at most 0.5 eV lower.", "As a test of the program alone, VASP made r²SCAN+rVV10 single points on the same structures for 1099 steps of smaller fragments without spin. Its barriers differed from our DFT code's by a mean 0.004 eV (0.6% of their mean size), and by at most 0.03."], "outcome": "On the lowest proposed path DFT couldn't converge this step's saddle, so the barrier is only an estimate, which may be too high or too low. The top is no stationary point: DFT relaxed it with its reacting coordinates held where PET-MAD's path was highest, and with springs on any other bond within the adsorbate that was about to part. ", "in_rev-vdW-DF2": {"apart": {"F*": "F to 2 Rh", "SiH2F*": "Si to 3 Rh; H to 1 Rh"}, "at_the_top": {"bonds_to_the_slab_Å": {"Si2–Rh(s)": [2.36, 2.39, 2.5, 2.72, 2.73], "H3–Rh(s)": [1.75, 1.81], "H4–Rh(s)": [1.63], "F5–Rh(s)": [2.08]}, "own_bonds_Å": {"F1–Si2": 1.61, "Si2–H3": 1.79, "Si2–H4": 1.78}, "bader_charge_e": -0.14, "bader_charges_e": {"F1": -0.84, "Si2": 1.85, "H3": -0.28, "H4": -0.21, "F5": -0.66}, "work_function_eV": {"clean": 5.15, "with_it": 5.62}, "d_band_centre_of_the_bonded_atoms_when_clean_eV": -1.78, "largest_move_of_a_slab_atom_Å": 0.18, "wavenumbers_cm-1": "208i 58 124 130 195 212 245 332 375 701 785 850 1079 1262 1753"}}, "notes": ["SiH2F2* has no energy, as it relaxed to SiF2* + 2 H*.", "Another path has a saddle in rev-vdW-DF2, at +0.61 eV from this top."], "doubts": ["Some of these results are doubtful; see the notes after them."], "notes_on_the_results": {"doubts": ["On PET-MAD the molecule broke as it landed in 106 of 112 tries, so it probably also has a faster way to split than this one."]}, "run_times": ["a search for a fragment's poses with the learned potential PET-MAD (77 atoms): 819 s on 16 vCPUs (AMD EPYC).", "a search for a step's saddles with the learned potential PET-MAD (77 atoms): 2,992 s on 16 vCPUs (Intel Xeon).", "rev-vdW-DF2 search for a saddle and its ends in our DFT code, with the learned potential PET-MAD choosing the steps, 2 runs (77 atoms): 524 to 1,212 s each on 16 vCPUs (AMD EPYC).", "rev-vdW-DF2 relaxation of a slab in our DFT code (72 atoms): 34 s on 16 vCPUs (AMD EPYC).", "rev-vdW-DF2 single point on a slab in our DFT code, with a search for lower electronic states, 3 runs (72 to 77 atoms): 25 to 987 s each on 16 vCPUs (AMD EPYC, Intel Xeon).", "r²SCAN+rVV10 single point on a slab in our DFT code, with a search for lower electronic states, 2 runs (72 to 77 atoms): 122 to 393 s each on 16 vCPUs (AMD EPYC, Intel Xeon).", "optB88-vdW single point on a slab in our DFT code, with a search for lower electronic states, 2 runs (72 to 77 atoms): 38 to 60 s each on 16 vCPUs (AMD EPYC).", "RPBE single point on a slab in our DFT code, with a search for lower electronic states, 2 runs (72 to 77 atoms): 29 to 37 s each on 16 vCPUs (AMD EPYC).", "searches for saddles and their ends with a learned potential, and not DFT (77 atoms): 15 s on one shared H100.", "rev-vdW-DF2 force constants of an adsorbate by finite differences in our DFT code (77 atoms): 396 s on 16 vCPUs (AMD EPYC)."]}